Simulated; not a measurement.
{"formula": "Al2S3", "space_group": "R-3c", "property": "electric field gradients and quadrupole couplings", "method": {"name": "r²SCAN", "program": "dft", "known_error": "In our tests on 74 crystals, 83 quadrupole couplings of various elements lay typically 10% from the measured ones, and within 25% four times in five, though small ones can be far off."}, "notes": ["The gradients are for atoms at rest. Vzz is the tensor's principal value of largest size. A coupling is the size of eQVzz/h, for the isotope's tabulated quadrupole moment Q (Stone, IAEA, INDC(NDS)-0833, 2021).", "The remaining notes are on the crystal's structure and ground state.", "A real form can lie above another if it is made at high pressure or temperature. DFT can also misrank two forms, as r²SCAN puts rutile above anatase, and hcp Co above bcc.", "The gap in r²SCAN is typically 20 to 30% too narrow, by our tests."], "caution": "The crystal's structure or ground state is in some doubt; see the notes after the results.", "structure": {"cell": {"a": 6.04, "c": 16.372}, "sites": [["Al", "12c", 0, 0, 0.1514], ["S", "18e", 0.3066, 0, 0.25]], "relaxed_in": "r²SCAN", "starting_structure": "a calculated one from the Materials Project"}, "values": {"sites": {"Al": {"Vzz_1e21_V_per_m2": 0.25, "asymmetry": 0.0, "Vzz_axis": "along c", "isotope": "27Al", "quadrupole_coupling_size_MHz": 0.878, "highest_NQR_line_MHz": 0.263}, "S": {"Vzz_1e21_V_per_m2": -4.32, "asymmetry": 0.5, "isotope": "33S", "quadrupole_coupling_size_MHz": 7.24, "highest_NQR_line_MHz": 3.77}}}, "ground_state": {"method": "r²SCAN", "program": "dft", "energy_above_hull_meV_per_atom": 38, "magnetic_order": "none"}, "notes_on_the_results": {"notes": ["By Löwdin's projections, Al's p orbital along the axis of Vzz holds 0.55 electrons, and the two across it 0.56 each on average. These counts move charge from anions to cations, so they compare only between sites with like neighbours, and to about 0.03 electron. In our tests an imbalance of under 0.2 electron followed the gradient poorly.", "The remaining notes are on the crystal's structure and ground state.", "The crystal lies 38 meV per atom above another structure of this formula, one from the Materials Project in space group I4_1/amd."]}, "run_times": {"this_property": ["r²SCAN single point with electric field gradients (10 atoms, 6×6×6 k-mesh): 6 s on 4 vCPUs (AMD EPYC).", "r²SCAN single point (10 atoms, 6×6×6 k-mesh): 6 s on 4 vCPUs (AMD EPYC).", "Together these used 48 vCPU-seconds."]}}